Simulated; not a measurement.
{"formula": "La3YFe4O12", "space_group": "Pm", "property": "lattice thermal conductivity", "of": {"temperature_K": 300}, "method": {"name": "the phonons' Boltzmann equation with three-phonon, four-phonon and isotope scattering but none by spins, and wave-like tunnelling between branches, on forces from r²SCAN+U", "program": "The DFT code, phono3py 4.13 and FourPhonon 1.3, with our own scripts for the force constants", "known_error": "In our test of r²SCAN near 300 K on 44 crystals that are bonded in three dimensions, it lay typically 13% above single crystals' measured values and 50% above polycrystals', and one in ten was off by a factor of 2. None of those was a metal or a magnet, or held hydrogen."}, "notes": ["La and Y are ordered here on sites with like surroundings, over which a real sample may mix them at random. The conductivity is the ordered model's. Scattering by disorder is left out, so the disordered alloy's may be several times lower, above all where it mixes unlike masses.", "The conductivity is a mean over directions, for the perfect lattice as it is at 0 K, whether or not that survives to this temperature.", "The force constants were fitted to the forces in 142 randomly displaced supercells, with Born charges found by perturbation theory with PBEsol+U, on the crystal as relaxed in that, with a U of 3.5 eV on Fe.", "The forces are those of the antiferromagnetic state that was calculated, at 0 K. Heat that the spins carry is left out, and so is their scattering of phonons. That scattering would lower the lattice's part, above all where the spins are disordered. In our test at 300 K, MnF₂, MnO and MnTe, and NiO and Fe₂O₃ with a U, came out at 0.7 to 1.4 times their measured conductivities, but Cr₂O₃ at 3.4 times.", "The strongest bonds set the cubic forces' share, which says little of a loosely held atom.", "The carriers' medians are weighted by the heat that each mode carries, and that of the free path needn't be the product of the other two. These medians follow whichever modes still carry the heat, so more scattering can raise them.", "Branches are counted from the lowest at each wavevector.", "The phonons' mesh has 315 wavevectors, and a listed mode's share of the heat is that of all its equivalent wavevectors together. The modes nearest Γ also stand for the longer waves that the mesh misses, so their shares, and those of the lowest frequencies, depend on the mesh.", "Tunnelling between branches is in the conductivity, and is left out of the shares of the heat and of the medians.", "An element's sites are numbered in the order in which the structure lists them.", "The heat capacity and the diffusivity too are the vibrations' alone.", "Wavevectors q are in the reciprocal axes of the conventional cell.", "The remaining notes are on the crystal's structure and ground state.", "In our tests on oxides, the gap in r²SCAN with a U missed measured ones by 0.5 eV on average, and was about as often too wide as too narrow.", "r²SCAN+U can choose the wrong magnetic order, or give one to a crystal that really has none."], "structure": {"cell": {"a": 5.491, "b": 7.82, "c": 5.6, "beta": 90.28}, "sites": [["La", "1a", 0, 0, 0], ["La", "1a", 0.482, 0, 0.4927], ["La", "1b", 0.5008, 0.5, 0.5758], ["Y", "1b", 0.9776, 0.5, 0.0934], ["Fe", "2c", 0.4905, 0.2543, 0.0345], ["Fe", "2c", 0.9941, 0.2531, 0.539], ["O", "1a", 0.5683, 0, 0.0482], ["O", "1a", 0.9138, 0, 0.5571], ["O", "1b", 0.0713, 0.5, 0.497], ["O", "1b", 0.3842, 0.5, 0.0163], ["O", "2c", 0.2043, 0.2092, 0.2464], ["O", "2c", 0.2879, 0.21, 0.741], ["O", "2c", 0.7092, 0.2965, 0.3187], ["O", "2c", 0.7917, 0.305, 0.8344]], "relaxed_in": "r²SCAN+U (U = 2.5 eV on Fe)", "starting_structure": "a guess, made by putting other elements into another crystal's structure, and relaxing or resizing it with learned potentials"}, "values": {"conductivity_W_per_m_K": 4.5, "conductivity_by_axis_W_per_m_K": {"a": 5.0, "b": 4.5, "c": 3.9}, "isotopically_pure_conductivity_W_per_m_K": 4.5, "conductivity_in_100_nm_grains_W_per_m_K": 2.9, "conductivity_by_axis_within_one_100_nm_grain_W_per_m_K": {"a": 3.0, "b": 3.0, "c": 2.7}, "frequency_below_which_heat_is_carried_in_100_nm_grains_cm-1": {"50%": 69, "90%": 269}, "percent_of_heat_by_the_lowest_three_branches_in_100_nm_grains": 70, "lattice_thermal_diffusivity_mm2_per_s": 1.6, "isochoric_heat_capacity_MJ_per_m3_K": 2.8, "heat_carriers": {"median_free_path_nm": 62, "median_speed_km_per_s": 3.2, "median_lifetime_ps": 15, "percent_of_heat_capacity_that_carries_half_the_heat": 0.29}, "frequency_below_which_heat_is_carried_cm-1": {"50%": 55, "90%": 193}, "percent_of_heat_by_frequency_cm-1": {"0 to 50": 44, "50 to 100": 39, "100 to 150": 5, "150 to 200": 3, "200 to 250": 3, "250 to 300": 2, "300 to 350": 1, "over 350": 4}, "percent_of_heat_by_branch": {"1": 22, "2": 30, "3": 29, "4": 1, "5": 1, "6": 1, "7 to 60": 16}, "modes_that_carry_the_most_heat": [{"branch": 3, "at": "q = (1/9, 0, 0)", "equivalent_wavevectors": 2, "frequency_cm-1": 46, "speed_km_per_s": 6.5, "lifetime_ps": 51, "percent_of_heat": 8.9}, {"branch": 3, "at": "q = (1/9, 1/5, 0)", "equivalent_wavevectors": 4, "frequency_cm-1": 72, "speed_km_per_s": 5.9, "lifetime_ps": 15, "percent_of_heat": 4.5}, {"branch": 3, "at": "q = (0, 1/5, 0)", "equivalent_wavevectors": 2, "frequency_cm-1": 55, "speed_km_per_s": 6.2, "lifetime_ps": 18, "percent_of_heat": 3.9}, {"branch": 2, "at": "q = (1/9, 0, 0)", "equivalent_wavevectors": 2, "frequency_cm-1": 25, "speed_km_per_s": 3.6, "lifetime_ps": 66, "percent_of_heat": 3.6}, {"branch": 2, "at": "q = (0, 0, 1/7)", "equivalent_wavevectors": 2, "frequency_cm-1": 34, "speed_km_per_s": 3.8, "lifetime_ps": 40, "percent_of_heat": 3.2}, {"branch": 1, "at": "q = (0, 1/5, 0)", "equivalent_wavevectors": 2, "frequency_cm-1": 32, "speed_km_per_s": 3.5, "lifetime_ps": 45, "percent_of_heat": 3.2}, {"branch": 3, "at": "q = (0, 0, 1/7)", "equivalent_wavevectors": 2, "frequency_cm-1": 52, "speed_km_per_s": 5.3, "lifetime_ps": 20, "percent_of_heat": 3.1}, {"branch": 2, "at": "q = (0, 1/5, 0)", "equivalent_wavevectors": 2, "frequency_cm-1": 33, "speed_km_per_s": 3.7, "lifetime_ps": 36, "percent_of_heat": 2.9}], "heat_capacity_weighted_anharmonic_linewidth_percent_of_frequency": 3.0, "cubic_forces_at_classical_thermal_displacements_percent_of_harmonic": 14, "four_phonon_percent_of_heat_carrying_phonons_scattering": 6, "tunnelling_percent_of_conductivity": 13}, "ground_state": {"method": "r²SCAN+U", "program": "dft", "energy_above_hull_meV_per_atom": 12, "magnetic_order": "antiferromagnetic"}, "notes_on_the_results": {"notes": ["The conductivity would be 6% higher without four-phonon scattering, and unchanged in the relaxation-time approximation.", "Our own correction for the longest sound waves, which phono3py's mesh samples poorly, gives 18% of the conductivity.", "The grains' walls are taken to scatter every phonon. The conductivity in grains includes 0.59 W/(m K) of tunnelling, which was calculated again with the walls' scattering added to the modes' widths. The values by axis within one grain include tunnelling.", "Tunnelling isn't calculated again for the mean values without four-phonon scattering and with one isotope of each element, but is held at 0.58 W/(m K).", "By the fitted force constants, the lowest optical mode at Γ is 87 cm⁻¹, moving the atoms mostly along b, with 66% of its kinetic energy on La (30% on La1 and 19% on La2) and 20% on Y; and the lowest mode of the waves that double the cell, at q = (0, 1/2, 0), is 66 cm⁻¹, with 66% of its kinetic energy on La (34% on La1 and 31% on La2), 16% on O and 15% on Fe. A mode can be low because its atoms are heavy, so these shares needn't show which atom is held most loosely.", "A separate calculation of its harmonic spectrum, by frozen waves, found no imaginary mode at its own wavevectors."]}, "run_times": {"this_property": ["Drawing of randomly displaced supercells: 3 s on 4 vCPUs (AMD EPYC).", "r²SCAN+U single point, 146 runs (spin-polarised): from 9 s (60 atoms, 4 k-points) to 93 s (100 atoms, 6 k-points) on 16 vCPUs, summing to 84 min.", "PBEsol+U single point (20 atoms, 36 k-points, spin-polarised): 25 s on 4 vCPUs (AMD EPYC).", "PBEsol+U single point (20 atoms, 168 k-points, spin-polarised): 34 s on 16 vCPUs (AMD EPYC).", "PBEsol+U relaxation (20 atoms, 36 k-points, spin-polarised, 5 steps): 17 s on 16 vCPUs (AMD EPYC).", "PBEsol+U single point with band energies, 2 runs (20 atoms, 168 k-points, spin-polarised): 30 s (bands at 75 k-points) and 45 s (bands at 143 k-points) on 16 vCPUs (AMD EPYC).", "PBEsol+U DFPT permittivity and Born charges with their ground state (20 atoms, 72 k-points, further k-points of its own for the field's response, spin-polarised): 2.7 min on 16 vCPUs (Intel Xeon).", "phono3py and FourPhonon, phonon Boltzmann transport with three-phonon scattering and randomly sampled four-phonon processes, after a fit of force constants to given forces (20 atoms, 315 three-phonon q-points): 10 min on 16 vCPUs (AMD EPYC).", "Together these used 26 vCPU-hours."]}}